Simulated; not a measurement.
{"formula": "NaPm(SeO4)2", "space_group": "I-4m2", "property": "electric field gradients and quadrupole couplings", "method": {"name": "r²SCAN", "program": "our DFT code", "known_error": "In our tests on 74 crystals, 83 quadrupole couplings of various elements lay typically 10% from the measured ones, and within 25% four times in five, though small ones can be far off."}, "notes": ["The gradients are for atoms at rest. Vzz is the tensor's principal value of largest size. A coupling is the size of eQVzz/h, for the isotope's tabulated quadrupole moment Q (Stone, IAEA, INDC(NDS)-0833, 2021). A site's number counts its element's sites in the structure's order.", "Any hyperfine field from the 4f moments of Pm is left out.", "The remaining notes are on the crystal's structure and ground state.", "Pm is calculated as trivalent, with its 4f electrons held in the core, so their moment and levels are left out. Its PAW file is pslibrary's, regenerated with an added f projector that was set by agreement with VASP.", "The gap in r²SCAN is usually too narrow, but the 4f levels that are left out, above all Pr's and Tb's, can really lie inside a wide gap, and make the real one narrower still."], "values": {"sites": {"Na": {"Vzz_1e21_V_per_m2": 0.052, "asymmetry": 0.0, "Vzz_axis": "along c", "isotope": "23Na", "quadrupole_coupling_size_MHz": 0.13, "highest_NQR_line_MHz": 0.065}, "Pm": {"Vzz_1e21_V_per_m2": null}, "Se1": {"Vzz_1e21_V_per_m2": 0.7, "asymmetry": 0.0}, "Se2": {"Vzz_1e21_V_per_m2": -1.88, "asymmetry": 0.0}, "O1": {"Vzz_1e21_V_per_m2": 17.7, "asymmetry": 0.0, "isotope": "17O", "quadrupole_coupling_size_MHz": 11.0, "highest_NQR_line_MHz": 3.29}, "O2": {"Vzz_1e21_V_per_m2": 16.9, "asymmetry": 0.05, "isotope": "17O", "quadrupole_coupling_size_MHz": 10.5, "highest_NQR_line_MHz": 3.14}}}, "structure": {"cell": {"a": 7.238, "c": 6.359}, "sites": [["Na", "2a", 0, 0, 0], ["Pm", "2c", 0, 0.5, 0.25], ["Se", "2b", 0, 0, 0.5], ["Se", "2d", 0, 0.5, 0.75], ["O", "8i", 0.18, 0, 0.6566], ["O", "8i", 0.3232, 0, 0.0868]], "relaxed_in": "r²SCAN", "starting_structure": "a calculated one from the Alexandria database"}, "ground_state": {"method": "r²SCAN", "program": "our DFT code", "energy_above_hull_meV_per_atom": 0, "magnetic_order_without_4f_moments": "none"}, "notes_on_the_results": {"notes": ["In 10²¹ V/m², Vzz comes out as −8.04 (asymmetry 0.00) at Pm. That isn't given as a value, since the 4f electrons are frozen as a round shell, which leaves out their own gradient."]}, "run_times": {"this_property": ["Our DFT code, r²SCAN single point with electric field gradients (12 atoms, 6×6×6 k-mesh): 10 s on 4 vCPUs (Intel Xeon)."]}}